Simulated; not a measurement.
{"step": "AlHCl2* → AlCl2* + H*", "face": "NiAl(110)", "about": "Part of a network of reactions for the thermal atomic layer deposition of NiAl on itself. The slab was cut from the crystal at rev-vdW-DF2's lattice (a = 2.881 Å), and is 6.2 Å thick, with its lowest 50% of atoms held and Al and Ni outermost. In rev-vdW-DF2 it had the lowest surface energy of 8 endings of 5 low-index faces that aren't polar, each in its smallest cell, at chemical potentials midway between those of the film's equilibria with its two neighbouring solids. In rev-vdW-DF2's tests of this slab with Cl, CO and an adatom, a finer k-mesh than the energies' moved an energy of adsorption by up to 0.02 eV (1.2%), a wider cell (where the site was the same) by 0.01 eV (1.1%), and more held layers by 0.04 eV (2.9%), where the percentages are of those energies' mean size.", "method": "Plane-wave PAW DFT in our DFT code. rev-vdW-DF2 made the structures and vibrations, from starts that learned potentials proposed, and r²SCAN+rVV10, optB88-vdW and RPBE are single points on those structures. optB88-vdW is close kin to rev-vdW-DF2, so their agreement shows little, and RPBE has no dispersion, so it binds large fragments too weakly. A star marks what is adsorbed. Each fragment is alone in its cell on a clean face, where a film that grows is crowded and rough. Energies are electronic, with no zero-point energy unless they say so. The slab is Al32Ni32, with its lowest 32 atoms held, in a cell of 0.94 nm² by 22.5 Å, with a dipole correction. Its k-mesh is 2×2 shifted for structures and 3×3 for energies, which are extrapolated from a Gaussian smearing of 0.2 eV. Each energy had a search for lower electronic states. rev-vdW-DF2's also tested for a magnet, and the other methods have spin only where it found one. Wavenumbers are with the slab held still, so by the reduced mass the stretch of a bond to one of its atoms is too low, by up to about half where that atom is much the lighter. Reactants and products are each at their lowest found, and apart, from runs that aren't among those timed here. Free molecules and solids were relaxed in rev-vdW-DF2 too, in cells and meshes of their own, and each method has one cutoff for them and the slab. Atoms count as bonded within 1.22 times the sum of their covalent radii plus 0.1 Å, and hollows of different stacking aren't told apart.", "search": "The learned potential PET-MAD began 18 scans and 40 guesses with the bonds half made, and refined the lowest, which it also tried at 24 other places. Another learned potential climbed from 32 copies of the lowest tops. DFT tried 2 of the lowest paths, and a lower one may exist. Moves between sites and conformers are taken to be faster than the step. One calculator jumped between all these structures, which is the likely cause of any warning on its trajectory's energy.", "known_errors": ["Against 15 barriers of small molecules on Ru, Rh, Ir and NiAl, derived from measurements (three are those of functionals that match molecular beams, one of them RPBE), the mean absolute error was 0.41 eV (46% of the mean size) in rev-vdW-DF2, 0.50 (55%) in r²SCAN+rVV10, 0.35 (39%) in optB88-vdW and 0.16 (18%) in RPBE. On average rev-vdW-DF2 put the 7 from the gas 0.56 eV (77%) too low, the 5 splittings on the surface 0.29 eV (31%) too low and the 3 recombinations 0.28 eV (22%) too high. In rev-vdW-DF2, 29 differences between them of over 0.2 eV (0.87 on average) were 58% off, and 86% had the right sign. So rev-vdW-DF2 missed our pass mark (0.2 eV and 25%, with differences under 50% off and 85% right in sign). RPBE met it. Trends between faces are barely tested. No measured case had a halogen, a precursor or a large ligand, or was on Mo or a silicide.", "In all 26 whole reactions that were checked against tabulated enthalpies (of metal halides, carbonyls and RuO₄), all four methods put the way from the gaseous precursor to the film too far uphill, by a mean 1.6 to 1.9 eV a molecule (47% to 57% of the mean size). Their spread doesn't show this error, and how it's shared among the steps is unknown.", "A random 162 steps were searched again on PET-MAD alone, about three times as hard and from another seed. In rev-vdW-DF2 its top was over 0.1 eV lower (about 14% of a typical barrier) in 24, and that much higher in 11. Only 10 of the lower ones were converged saddles that lead to the products, and those were at most 0.5 eV lower.", "As a test of the program alone, VASP made r²SCAN+rVV10 single points on the same structures for 1099 steps of smaller fragments without spin. Its barriers differed from our DFT code's by a mean 0.004 eV (0.6% of their mean size), and by at most 0.03."], "outcome": "The top is a saddle that was converged on DFT's forces, with a negative curvature along its mode. DFT relaxations from its two sides gave the structures before and after it. Those could stop at 0.05 eV/Å, so either may be a shelf and no true minimum.", "top_above_the_reactants_eV": {"rev-vdW-DF2": 0.06, "r²SCAN+rVV10": 0.06, "optB88-vdW": 0.07, "RPBE": 0.05, "range": "0.02 eV, of values near zero (0.01 eV without RPBE)"}, "top_above_the_free_molecule_eV": {"rev-vdW-DF2": -1.86, "r²SCAN+rVV10": -2.19, "optB88-vdW": -1.78, "RPBE": -1.12, "range": "1.07 eV, 62% of their mean size (0.41 eV without RPBE)", "signs": "agree"}, "reaction_energy_eV": {"rev-vdW-DF2": -0.12, "r²SCAN+rVV10": -0.15, "optB88-vdW": -0.09, "RPBE": -0.13, "range": "0.06 eV, 49% of their mean size (0.06 eV without RPBE)", "signs": "agree"}, "rates": {"about": "By transition-state theory, at kT/h over the highest in free energy of the top and the two sides, with no tunnelling, diffusion or count of equivalent paths. Where two fragments meet, a constant is per site, and is to be multiplied by both coverages. The adsorbate's atoms vibrate harmonically on a rigid slab, with imaginary modes and those under 50 cm⁻¹ raised to that, which understates the entropy of what is loosely bound.", "°C": [200, 300, 400], "forward": {"rev-vdW-DF2_zero_point_change_to_the_top_eV": -0.05, "rev-vdW-DF2_prefactor_over_the_top_at_300_°C_per_s": "1.1e+13", "log10_rate_constant_per_s": {"rev-vdW-DF2": [12.9, 13.0, 13.1], "r²SCAN+rVV10": [13.0, 13.0, 13.1], "optB88-vdW": [12.8, 12.9, 12.9], "RPBE": [13.0, 13.0, 13.1], "range": [0.2, 0.1, 0.2], "range_without_RPBE": [0.2, 0.1, 0.2]}}, "backward": {"rev-vdW-DF2_zero_point_change_to_the_top_eV": -0.03, "rev-vdW-DF2_prefactor_over_the_top_at_300_°C_per_s": "7.5e+12", "log10_rate_constant_per_s": {"rev-vdW-DF2": [11.2, 11.6, 11.8], "r²SCAN+rVV10": [11.0, 11.4, 11.6], "optB88-vdW": [11.3, 11.7, 11.9], "RPBE": [11.1, 11.5, 11.7], "range": [0.3, 0.3, 0.3], "range_without_RPBE": [0.3, 0.3, 0.3]}}, "from_the_gas": {"about": "Of an ideal gas that is trapped at every collision, and then either leaves or takes this step, on 15 sites a nm².", "collisions_per_site_and_s_at_10_Pa": [8100.0, 7400.0, 6800.0], "log10_chance_per_collision": {"rev-vdW-DF2": [0.0, 0.0, 0.0], "r²SCAN+rVV10": [0.0, 0.0, 0.0], "optB88-vdW": [0.0, 0.0, 0.0], "RPBE": [0.0, 0.0, 0.0], "range": [0.0, 0.0, 0.0], "range_without_RPBE": [0.0, 0.0, 0.0]}}}, "in_rev-vdW-DF2": {"apart": {"AlHCl2*": "Al to 2 Al and 2 Ni; Cl to 1 Al; H to 1 Ni", "AlCl2*": "Al to 2 Al and 2 Ni; Cl to 1 Al", "H*": "H to 1 Al and 2 Ni"}, "along_the_path": {"before": {"eV_against_the_top_on_the_structures_mesh": -0.07, "parting_Al1–H4_Å": 1.88, "bonded": "Al to 2 Al and 2 Ni; Cl to 1 Al; H to 1 Ni"}, "top": {"eV_against_the_top_on_the_structures_mesh": 0.0, "parting_Al1–H4_Å": 2.46, "bonded": "Al to 2 Al and 2 Ni; Cl to 1 Al; H to 1 Ni"}, "after": {"eV_against_the_top_on_the_structures_mesh": -0.12, "parting_Al1–H4_Å": 3.12, "bonded": "Al to 2 Al and 2 Ni; Cl to 1 Al; H to 2 Ni"}}, "at_the_top": {"bonds_to_the_slab_Å": {"Al1–Ni(s)": [2.41, 2.43], "Al1–Al(s)": [2.83, 2.86], "Cl2–Al(s)": [2.62], "H4–Ni(s)": [1.55]}, "own_bonds_Å": {"Al1–Cl2": 2.22, "Al1–Cl3": 2.12}, "bader_charge_e": -0.07, "bader_charges_e": {"Al1": 1.93, "Cl2": -0.83, "Cl3": -0.8, "H4": -0.37}, "work_function_eV": {"clean": 4.89, "with_it": 5.3}, "d_band_centre_of_the_bonded_atoms_when_clean_eV": -1.53, "largest_move_of_a_slab_atom_Å": 0.14, "wavenumbers_cm-1": "266i 42 46 73 113 123 154 208 397 401 520 1607", "structure_Å": "Al1 0.00 0.00 1.88; Cl2 -1.69 1.20 2.67; Cl3 1.20 -0.75 3.46; H4 0.92 2.16 1.14; Al(s) 1.74 -1.21 -0.04; Al(s) -1.76 1.25 0.05; Ni(s) -0.76 -1.09 -0.13; Ni(s) 0.84 1.19 -0.07"}}, "notes": ["No barrier was sought between the gas and its adsorbed state."], "run_times": ["a search for a fragment's poses with the learned potential PET-MAD (68 atoms): 354 s on 16 vCPUs (AMD EPYC).", "a search for a step's saddles with the learned potential PET-MAD (68 atoms): 765 s on 16 vCPUs (AMD EPYC).", "rev-vdW-DF2 search for a saddle and its ends in our DFT code, with the learned potential PET-MAD choosing the steps, 2 runs (68 atoms): 196 to 234 s each on 16 vCPUs (AMD EPYC).", "rev-vdW-DF2 relaxation of a slab in our DFT code (64 atoms): 23 s on 16 vCPUs (AMD EPYC).", "rev-vdW-DF2 single point on a slab in our DFT code, with a search for lower electronic states, 3 runs (64 to 68 atoms): 11 to 291 s each on 16 vCPUs (AMD EPYC).", "r²SCAN+rVV10 single point on a slab in our DFT code, with a search for lower electronic states, 2 runs (64 to 68 atoms): 71 to 120 s each on 16 vCPUs (AMD EPYC).", "optB88-vdW single point on a slab in our DFT code, with a search for lower electronic states, 2 runs (64 to 68 atoms): 18 to 34 s each on 16 vCPUs (AMD EPYC).", "RPBE single point on a slab in our DFT code, with a search for lower electronic states, 2 runs (64 to 68 atoms): 17 to 30 s each on 16 vCPUs (AMD EPYC).", "searches for saddles and their ends with a learned potential, and not DFT (68 atoms): 16 s on one shared H100.", "rev-vdW-DF2 force constants of an adsorbate by finite differences in our DFT code (68 atoms): 290 s on 16 vCPUs (AMD EPYC)."]}